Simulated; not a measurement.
{"formula": "Mo2Se3S", "space_group": "P-6m2", "property": "electric field gradients and quadrupole couplings", "method": {"name": "r²SCAN+rVV10", "program": "dft", "known_error": "In our tests on 74 crystals, 83 quadrupole couplings of various elements lay typically 10% from the measured ones, and within 25% four times in five, though small ones can be far off."}, "notes": ["The gradients are for atoms at rest. Vzz is the tensor's principal value of largest size. A coupling is the size of eQVzz/h, for the isotope's tabulated quadrupole moment Q (Stone, IAEA, INDC(NDS)-0833, 2021). A site's number counts its element's sites in the structure's order."], "caution": "The crystal's structure or ground state is in some doubt; see the notes after the results.", "values": {"sites": {"Mo1": {"Vzz_1e21_V_per_m2": -8.77, "asymmetry": 0.0, "isotope": "95Mo", "quadrupole_coupling_size_MHz": 4.66, "highest_NQR_line_MHz": 1.4}, "Mo2": {"Vzz_1e21_V_per_m2": -6.58, "asymmetry": 0.0, "isotope": "95Mo", "quadrupole_coupling_size_MHz": 3.5, "highest_NQR_line_MHz": 1.05}, "Mo3": {"Vzz_1e21_V_per_m2": -6.59, "asymmetry": 0.0, "isotope": "95Mo", "quadrupole_coupling_size_MHz": 3.51, "highest_NQR_line_MHz": 1.05}, "Se1": {"Vzz_1e21_V_per_m2": -10.3, "asymmetry": 0.0}, "Se2": {"Vzz_1e21_V_per_m2": -10.2, "asymmetry": 0.0}, "Se3": {"Vzz_1e21_V_per_m2": -10.2, "asymmetry": 0.0}, "S": {"Vzz_1e21_V_per_m2": -5.95, "asymmetry": 0.0, "Vzz_axis": "along c", "isotope": "33S", "quadrupole_coupling_size_MHz": 9.98, "highest_NQR_line_MHz": 4.99}}}, "structure": {"cell": {"a": 3.27, "c": 25.868}, "sites": [["Mo", "1a", 0, 0, 0], ["Mo", "1b", 0, 0, 0.5], ["Mo", "2h", "1/3", "2/3", 0.2456], ["Se", "2g", 0, 0, 0.1811], ["Se", "2g", 0, 0, 0.3102], ["Se", "2h", "1/3", "2/3", 0.4355], ["S", "2h", "1/3", "2/3", 0.059]], "relaxed_in": "r²SCAN+rVV10", "starting_structure": "a calculated one from the Alexandria database"}, "ground_state": {"method": "r²SCAN+rVV10", "program": "dft", "energy_above_hull_meV_per_atom": 9, "magnetic_order": "none"}, "notes_on_the_results": {"notes": ["By Löwdin's projections, S's p orbital along the axis of Vzz holds 1.55 electrons, and the two across it 1.39 each on average. These counts move charge from anions to cations, so they compare only between sites with like neighbours, and to about 0.03 electron. In our tests an imbalance of under 0.2 electron followed the gradient poorly.", "The remaining notes are on the crystal's structure and ground state.", "The crystal's relaxation began in space group P3m1 with 12 atoms in the primitive cell, and ended within 0.03 Å of the higher symmetry of space group P-6m2.", "In r²SCAN+rVV10, a gap as narrow as this crystal's is often half the real one, or less."]}, "run_times": {"this_property": ["r²SCAN+rVV10 single point with electric field gradients (12 atoms, 288 k-points): 19 s on 4 vCPUs (AMD EPYC).", "r²SCAN+rVV10 single point (12 atoms, 288 k-points): 42 s on 4 vCPUs (AMD EPYC).", "Together these used 4.1 vCPU-minutes."]}}